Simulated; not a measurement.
{"formula": "C14H11ClN2OS", "space_group": "P-1", "property": "band gap", "method": {"name": "HSE06, without phonons or spin–orbit coupling, but for the values that name the coupling", "program": "dft", "known_error": ""}, "notes": ["HSE06's band edges were sought on its k-mesh, at points where the ground state's bands lie at or near their edges, and where its own levels pointed to a narrower gap. So a place that symmetry doesn't fix is usually taken from those bands, and is only rough.", "Coordinates of k are in the reciprocal axes of the conventional cell."], "values": {"band_gap_eV": 3.38, "gap_type": "indirect, but nearly direct", "valence_top_at": "zone-boundary point k = (0, 0.5, 0)", "conduction_bottom_at": "zone-boundary point k = (0.5, 0.5, 0)", "least_direct_gap_eV": 3.41, "least_direct_gap_at": "near k = (0.36, 0.19, −0.11)", "band_gap_with_spin_orbit_eV": 3.38}, "structure": {"cell": {"a": 7.467, "b": 8.708, "c": 10.911, "alpha": 82.42, "beta": 70.72, "gamma": 69.78}, "sites": [["C", "2i", 0.0309, 0.3099, 0.0605], ["C", "2i", 0.064, 0.3791, 0.1554], ["C", "2i", 0.0963, 0.5213, 0.7513], ["C", "2i", 0.1641, 0.6566, 0.9412], ["C", "2i", 0.2386, 0.8111, 0.2692], ["C", "2i", 0.2466, 0.0589, 0.3587], ["C", "2i", 0.252, 0.1353, 0.4603], ["C", "2i", 0.2501, 0.8964, 0.3739], ["C", "2i", 0.2589, 0.0536, 0.5777], ["C", "2i", 0.2536, 0.8138, 0.4923], ["C", "2i", 0.2585, 0.8925, 0.5931], ["C", "2i", 0.2914, 0.4903, 0.7531], ["C", "2i", 0.2868, 0.8278, 0.032], ["C", "2i", 0.3262, 0.5569, 0.8485], ["H", "2i", 0.0693, 0.4688, 0.6772], ["H", "2i", 0.1548, 0.2318, 0.9873], ["H", "2i", 0.1429, 0.6754, 0.1378], ["H", "2i", 0.2165, 0.3555, 0.1557], ["H", "2i", 0.2326, 0.1283, 0.2708], ["H", "2i", 0.2514, 0.6889, 0.5044], ["H", "2i", 0.2638, 0.1149, 0.6562], ["H", "2i", 0.264, 0.8289, 0.6848], ["H", "2i", 0.3797, 0.9532, 0.1283], ["H", "2i", 0.4166, 0.414, 0.6795], ["H", "2i", 0.4775, 0.5328, 0.8509], ["O", "2i", 0.1761, 0.6937, 0.2923], ["N", "2i", 0.1947, 0.7172, 0.0451], ["N", "2i", 0.3015, 0.8725, 0.1445], ["S", "2i", 0.3786, 0.9157, 0.8896], ["Cl", "2i", 0.2485, 0.3369, 0.4375]], "relaxed_in": "r²SCAN+rVV10", "starting_structure": "a measured one from the Crystallography Open Database"}, "ground_state": {"method": "r²SCAN+rVV10", "program": "dft", "energy_above_hull_meV_per_atom": 238, "band_gap_eV": 2.55, "magnetic_order": "none"}, "notes_on_the_results": {"notes": ["Spin–orbit coupling doesn't change the gap in r²SCAN on this structure, and so is taken not to change HSE06's.", "The remaining notes are on the crystal's structure and ground state.", "Its volume ends 6% smaller than in the measured structure from which it began. The calculation leaves out thermal and zero-point expansion."]}, "run_times": {"this_property": ["HSE06 single point with band energies (60 atoms, 18 k-points, bands at 8 k-points): 53 s on 32 vCPUs (Intel Xeon).", "r²SCAN single point, 2 runs (60 atoms): 9 s (18 k-points) and 32 s (75 k-points) on 16 vCPUs (Intel Xeon).", "r²SCAN single point with band energies, 3 runs (60 atoms, 18 k-points): from 23 s (bands at 15 k-points) to 29 s (bands at 54 k-points) on 16 vCPUs (Intel Xeon), summing to 77 s.", "r²SCAN+SOC single point with band energies (60 atoms, 18 k-points, with a search for the band edges over many further k-points): 43 s on 16 vCPUs (Intel Xeon).", "Together these used 71 vCPU-minutes.", "Of these, the runs added for a study of the band edges with spin–orbit coupling (methods run: r²SCAN, r²SCAN+SOC) used 43 vCPU-minutes.", "A calculation may also rest on runs that weren't added for it."]}}